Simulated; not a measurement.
{"formula": "Fe3Ir", "space_group": "P2/m", "property": "Bader charges", "method": {"name": "r²SCAN, with Bader's analysis of the density", "program": "our DFT code", "known_error": "In our tests on over 100 crystals, our DFT code's and VASP's mean charges of an element differed by 0.01 e in the median, and by about 0.3 e at most, in perchlorates, where our DFT code's match a calculation with all the electrons."}, "notes": ["A Bader charge is not an oxidation state: in a salt it's usually smaller, and in an alloy it also counts how the atoms share the space.", "Our own script averages the atoms' charges, and gives any maximum of the density on a bond between two like atoms of a non-metal or metalloid to those atoms.", "Electrons between the atoms, as in an electride, count as an atom's unless the density has a maximum there.", "The values leave out spin–orbit coupling.", "The remaining notes are on the crystal's structure and ground state.", "r²SCAN puts the magnetic metals Cr, Fe and Co too low in energy beside many of their compounds, so one that has been made can seem unstable, most of all where that element is among its competing phases.", "The magnetic orders were compared without spin–orbit coupling, which is strong on Ir, and can change which is lowest.", "r²SCAN can give a metal moments that are too large, or that the real one lacks, and can choose the wrong order."], "structure": {"cell": {"a": 2.624, "b": 4.105, "c": 4.83, "beta": 100.53}, "sites": [["Fe", "1a", 0, 0, 0], ["Fe", "2n", 0.2424, 0.5, 0.7573], ["Ir", "1g", 0.5, 0, 0.5]], "relaxed_in": "r²SCAN", "starting_structure": "a calculated one from the Alexandria database"}, "values": {"mean_charges_e": {"Fe": 0.33, "Ir": -0.98}, "mean_basin_volumes_Å3": {"Fe": 11.1, "Ir": 17.9}}, "ground_state": {"method": "r²SCAN", "program": "our DFT code", "energy_above_hull_meV_per_atom": 61, "magnetic_order": "ferromagnetic"}, "notes_on_the_results": {"notes": ["The remaining notes are on the crystal's structure and ground state.", "The crystal lies 61 meV per atom above another structure of this formula, one built by analogy with a form of Fe₃Co, in space group P4/mmm."]}, "run_times": {"this_property": ["Our DFT code, r²SCAN single point with Bader charges (4 atoms, 4,000 k-points, spin-polarised): 1.8 min on 16 vCPUs (Intel Xeon)."]}}